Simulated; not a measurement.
{"formula": "Ba(C2H2O4)(C2O4)·2H2O", "space_group": "C2/c", "property": "electronic permittivity and Born charges", "method": {"name": "HSE06 perturbation theory, with the ions held, on the structure from r²SCAN+rVV10", "program": "dft", "known_error": "In our tests of HSE06 on 19 crystals without moments, the electronic permittivity was typically 2% from the measured one, and at worst 35% too low, but no tested crystal was molecular or hydrogen-bonded."}, "notes": ["The indices and the reflectance, at normal incidence, hold well below the gap and above the vibrations, and the polarisability is by Clausius and Mossotti's relation. A single permittivity is a mean over directions, and the single index and the reflectance follow from the mean electronic permittivity. The principal indices are listed lowest first, and the birefringence is their spread.", "Tensors have x along a and y in the plane of a and b, and a Born tensor is that of the atom at its site's listed position, with a row for each direction of the field. An element's sites are numbered in the structure's order.", "The structure's stability wasn't tested in HSE06.", "The remaining notes are on the crystal's structure and ground state.", "The gap in r²SCAN+rVV10 is typically 20 to 30% too narrow, by our tests."], "structure": {"cell": {"a": 14.295, "b": 5.323, "c": 12.261, "beta": 116.15}, "sites": [["Ba", "4e", 0, 0.1613, 0.25], ["H", "8f", 0.1076, 0.0841, 0.0452], ["H", "8f", 0.1901, 0.2655, 0.8137], ["H", "8f", 0.2324, 0.0814, 0.7489], ["C", "8f", 0.0239, 0.3875, 0.9818], ["C", "8f", 0.2341, 0.1619, 0.5391], ["O", "8f", 0.0111, 0.3575, 0.8776], ["O", "8f", 0.0772, 0.2418, 0.0737], ["O", "8f", 0.1372, 0.1195, 0.4971], ["O", "8f", 0.1881, 0.0896, 0.7901], ["O", "8f", 0.197, 0.4233, 0.3646]], "relaxed_in": "r²SCAN+rVV10", "starting_structure": "a calculated one from the Materials Project"}, "values": {"electronic_permittivity": 2.49, "refractive_index": 1.58, "principal_refractive_indices": [1.546, 1.567, 1.623], "birefringence": 0.078, "reflectance_below_the_gap": 0.05, "electronic_polarisability_Å3_per_formula_unit": 16.6, "electronic_permittivity_tensor": [[2.47, 0, 0.05], [0, 2.39, 0], [0.05, 0, 2.62]], "born_charges_e": [{"site": "Ba", "mean": 2.82, "tensor": [[2.88, 0, 0.29], [0, 2.4, 0], [0.12, 0, 3.19]]}, {"site": "H1", "mean": 1.0, "tensor": [[1.09, -1.1, -0.37], [-0.89, 1.63, 0.43], [-0.01, 0.04, 0.27]]}, {"site": "H2", "mean": 0.58, "tensor": [[0.3, -0.01, 0.03], [-0.1, 0.94, 0.24], [0, 0.38, 0.51]]}, {"site": "H3", "mean": 0.46, "tensor": [[0.47, -0.08, -0.14], [-0.02, 0.31, -0.01], [-0.21, 0.04, 0.6]]}, {"site": "C1", "mean": 1.54, "tensor": [[0.88, -0.34, -0.11], [-0.31, 1.38, -0.76], [-0.11, -0.49, 2.35]]}, {"site": "C2", "mean": 1.62, "tensor": [[2.16, 0.18, 0.94], [0.25, 0.81, -0.25], [1.0, -0.41, 1.88]]}, {"site": "O1", "mean": -1.17, "tensor": [[-0.74, 0.19, 0.25], [0.06, -1.01, 0.25], [0.41, -0.15, -1.74]]}, {"site": "O2", "mean": -1.44, "tensor": [[-1.13, 0.78, 0.14], [0.73, -1.79, 0.38], [-0.12, 0.7, -1.4]]}, {"site": "O3", "mean": -1.57, "tensor": [[-2.28, -0.78, -0.26], [-0.58, -1.28, 0.24], [-0.75, -0.01, -1.16]]}, {"site": "O4", "mean": -1.02, "tensor": [[-0.95, -0.01, 0.01], [-0.02, -1.06, -0.06], [0.02, -0.19, -1.05]]}, {"site": "O5", "mean": -1.41, "tensor": [[-1.26, 0.12, -0.64], [-0.11, -1.14, 0.38], [-0.29, 0.59, -1.85]]}]}, "ground_state": {"method": "r²SCAN+rVV10", "program": "dft", "energy_above_hull_meV_per_atom": 49, "magnetic_order": "none"}, "run_times": {"this_property": ["HSE06 single point (42 atoms, 9 k-points): 13 s on 16 vCPUs (Intel Xeon).", "HSE06 DFPT permittivity and Born charges with their ground state (42 atoms, 9 k-points, further k-points of its own for the field's response): 2.1 min on 16 vCPUs (Intel Xeon).", "Together these used 37 vCPU-minutes."]}}